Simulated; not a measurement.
{"formula": "BaLa2O4", "space_group": "Cmcm", "property": "Seebeck coefficient against doping and temperature", "of": {"carriers": "electrons"}, "method": {"name": "Boltzmann equation at a constant relaxation time, on HSE06's bands with spin–orbit coupling, as our own script fitted them to its levels and r²SCAN's", "program": "The DFT code and BoltzTraP2 26.3.1", "known_error": "In our only tests with gaps over 1 eV in r²SCAN, on three oxides and TiCoSb, whose gaps reach 2.2 eV, it fell short of all 14 measured coefficients, typically by a third. Our checks add no k-points between the lines that a note describes, so a value can occasionally be off by several times what they show, above all where many bands cross near an edge, as in a supercell."}, "notes": ["Each mass is that of one parabolic band with as many electrons and the same conductivity or Seebeck coefficient.", "The values without an axis are for grains of all orientations side by side.", "While one sign of carrier conducts, the coefficient depends on how the relaxation time changes with energy, and not on its length. The second set of values has scattering in proportion to the density of states, which in doped crystals missed measurements by more, nearly always falling short, and sometimes had the wrong sign.", "The highest power factor is sought among the dopings of 10¹⁷ to 10²¹ per cm³ that give the coefficient the carriers' own sign, and leave the Fermi level within 0.5 eV of the gap.", "Doping only moves the Fermi level in the static crystal's bands, which is crude at 10²¹ per cm³. Phonon drag and polarons are left out, and whether the crystal can be so doped or so heated isn't calculated.", "The remaining notes are on the crystal's structure and ground state.", "The gap in r²SCAN is typically 20 to 30% too narrow, by our tests."], "caution": "The crystal's structure or ground state is in some doubt; see the notes after the results.", "values": {"net_doping_per_cm3": [1e+18, 1e+19, 1e+20, 1e+21], "seebeck_coefficient_microvolt_per_K": {"300 K": [-455, -260, -97, -23], "600 K": [-545, -348, -164, -46], "900 K": [-598, -401, -211, -67]}, "seebeck_coefficient_with_scattering_by_density_of_states_microvolt_per_K": {"300 K": [-410, -218, -67, -9], "600 K": [-498, -302, -124, -20], "900 K": [-549, -352, -165, -34]}, "seebeck_coefficient_by_axis_microvolt_per_K": {"a": {"300 K": [-455, -261, -98, -26], "600 K": [-547, -350, -166, -51], "900 K": [-601, -404, -214, -74]}, "b": {"300 K": [-454, -260, -97, -24], "600 K": [-545, -348, -164, -48], "900 K": [-598, -401, -211, -69]}, "c": {"300 K": [-453, -259, -95, null], "600 K": [-541, -344, -159, null], "900 K": [-591, -394, null, null]}}, "conductivity_over_relaxation_time_1e18_per_ohm_m_s": {"300 K": [0.04, 0.4, 3.9, 34], "600 K": [0.039, 0.39, 3.8, 34], "900 K": [0.038, 0.38, 3.7, 33]}, "conductivity_over_relaxation_time_by_axis_1e18_per_ohm_m_s": {"a": {"300 K": [0.054, 0.54, 5.3, 49], "600 K": [0.053, 0.53, 5.2, 49], "900 K": [0.052, 0.52, 5.2, 48]}, "b": {"300 K": [0.041, 0.41, 4.0, 35], "600 K": [0.04, 0.4, 3.9, 35], "900 K": [0.039, 0.39, 3.8, 34]}, "c": {"300 K": [0.024, 0.24, 2.4, null], "600 K": [0.023, 0.23, 2.3, null], "900 K": [0.022, 0.22, null, null]}}, "fermi_level_above_the_conduction_band_bottom_eV": {"300 K": [-0.07, -0.01, 0.1, 0.45], "600 K": [-0.2, -0.08, 0.08, 0.44], "900 K": [-0.35, -0.17, 0.04, 0.43]}, "conductivity_mass_in_electron_masses": {"300 K": [0.71, 0.71, 0.73, 0.83], "600 K": [0.73, 0.73, 0.74, 0.84], "900 K": [0.75, 0.75, 0.76, 0.85]}, "seebeck_mass_in_electron_masses": {"300 K": [0.74, 0.74, 0.74, 0.78], "600 K": [0.74, 0.75, 0.75, 0.78], "900 K": [0.75, 0.75, 0.76, 0.77]}, "highest_power_factor_over_relaxation_time_1e10_W_per_m_K2_s": {"300 K": 3.8, "600 K": 11, "900 K": 19}, "doping_at_that_power_factor_per_cm3": {"300 K": 6e+19, "600 K": 2e+20, "900 K": 3e+20}, "seebeck_coefficient_at_that_power_factor_microvolt_per_K": {"300 K": -128, "600 K": -135, "900 K": -134}, "gap_of_these_bands_eV": 4.0}, "structure": {"cell": {"a": 3.632, "b": 12.032, "c": 11.789}, "sites": [["Ba", "4c", 0, 0.1131, 0.25], ["La", "8f", 0, 0.3674, 0.0729], ["O", "4a", 0, 0, 0], ["O", "4c", 0, 0.4585, 0.25], ["O", "8f", 0, 0.2628, 0.6053]], "relaxed_in": "r²SCAN", "starting_structure": "a calculated one from the Alexandria database"}, "ground_state": {"method": "r²SCAN", "program": "dft", "energy_above_hull_meV_per_atom": 40, "magnetic_order": "none"}, "notes_on_the_results": {"notes": ["The bands are r²SCAN's, corrected by a fit to HSE06's own levels at 44 k-points. Near the edges the fit misses a point that is left out of it by about 2 meV, on average.", "The bands have a gap of 4.00 eV, against a gap of 3.06 eV in r²SCAN with spin–orbit coupling. HSE06 places f bands only roughly, so these results would be unreliable if the narrow f bands of La lay near a band edge, which this calculation doesn't tell.", "Within 0.3 eV of their bottom, the conduction bands have minima at the zone-boundary point k = (0, 1, 0) (one valley). Here k is in the reciprocal axes of the conventional cell. Valleys with a barrier of under 15 meV between them count as one. Where two bands cross, the interpolation can make the crossing look like a valley.", "The sums count the calculated bands' states within 1.2 eV of the band edges, with BoltzTraP2's limit on the Fermi function's argument (fd._FD_XMAX) set to 60. For the second set, our script finds the mean squared velocity at each energy in bins of 0.005 meV, on up to eight randomly shifted k-meshes.", "BoltzTraP2 interpolated the bands from 501 k-points that symmetry leaves distinct, and misses further points near the edges by about 1 meV. The crystal's lattice planes lie up to 11.8 Å apart, so each k-point near a band edge was put on a line of 12 across the zone, at right angles to those planes. As a check, the sums were repeated with lines of half as many, and with a Fourier series that is smoother from one line to the next, each time with other random shifts. That changes the given tables of Seebeck coefficients and conductivities by 5% or less, with a coefficient's size taken as at least 86 μV/K and at most 500. Any that it changes by over 5%, or doesn't give, is null, as is an axis's coefficient wherever its conductivity is. So is any mass or power factor that rests on one, or itself changes by over 10%, or whose best doping isn't settled.", "The remaining notes are on the crystal's structure and ground state.", "The crystal lies 40 meV per atom above another structure of this formula, one from the Materials Project in space group Pnma."]}, "run_times": {"this_property": ["r²SCAN+SOC single point with band energies, 6 runs (14 atoms, 48 k-points): from 11 s (bands at 6 k-points) to 47 s (bands at 93 k-points) on 16 vCPUs (AMD EPYC), summing to 2.6 min.", "Gaussian-process model of a hybrid's correction to the bands, 3 runs: 1 to 2 s each on 4 vCPUs (Intel Xeon), summing to 5 s.", "HSE06+SOC single point with band energies, 2 runs (14 atoms, 12 k-points, light settings): 84 s (bands at 17 k-points) and 1.9 min (bands at 21 k-points) on 16 vCPUs (AMD EPYC).", "r²SCAN+SOC single point with band energies, 3 runs (14 atoms, 48 k-points, bands at 100 k-points): 1.8 to 1.9 min each on 16 vCPUs (Intel Xeon), summing to 5.5 min.", "BoltzTraP2, band interpolation and Boltzmann transport, 3 runs (14 atoms, 16 bands): from 35 s (501 irreducible k-points) to 40 s (277 irreducible k-points) on 4 vCPUs (AMD EPYC), summing to 1.9 min.", "BoltzTraP2, band interpolation and search for valleys (14 atoms, 16 bands, 207 irreducible k-points): 5 s on 4 vCPUs (AMD EPYC).", "Together these used 3.2 vCPU-hours."]}}